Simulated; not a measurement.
{"formula": "NiRuIr", "space_group": "Ama2", "property": "orbital make-up of the electronic states", "method": {"name": "r²SCAN, with Löwdin's projections of the states", "program": "our DFT code", "known_error": "In our tests on 61 crystals, our DFT code and VASP agreed within 0.05 eV on a centre and 1 point on a share nine times in ten, but another choice of orbitals often changes a share by 10 to 60% of itself, and typically moves a centre by 0.1 eV, or by 0.3 for an early metal's d and 0.7 for a metal's p."}, "notes": ["Our DFT code projects the states on free atoms' orbitals, made orthogonal by Löwdin's method, and our own script averages over energy, so counts and shares are approximate.", "A shell's centre is the mean energy of the middle 80% of its filled states, over all its element's atoms, and its marks are the means around their 10% and 90% points. Its count includes its share of the bonds, so a formally empty shell has one too.", "Energies are from the Fermi level, and states are counted down to −12 eV. A shell may have gaps between its marks, so its centre is a mean and needn't be a level. Weight in a distant band can pull a mark far out, and the centre too.", "Densities of states are of both spins, and are converged to about 5%, except beside narrow peaks and in dips. Those at the Fermi level are averaged over about 0.1 eV, so beside a steep edge they take in its tail.", "The rest of the states lies in shells that aren't named, such as most elements' outer s, or in no orbital, as between the atoms. Most metals' empty p shells aren't projected on, so their neighbours' counts and shares take in part of that weight.", "These states are calculated without spin–orbit coupling, which would split Ir 5d."], "values": {"filled_shells": {"Ni 3d": {"electrons_per_atom": 8.8, "centre_eV": -2.14, "lower_mark_eV": -4.4, "upper_mark_eV": -0.6}, "Ru 4d": {"electrons_per_atom": 7.2, "centre_eV": -3.51, "lower_mark_eV": -6.2, "upper_mark_eV": -0.8}, "Ir 5d": {"electrons_per_atom": 7.8, "centre_eV": -4.08, "lower_mark_eV": -6.3, "upper_mark_eV": -1.0}}, "states_at_the_fermi_level_per_eV_per_atom": 1.22, "mean_states_per_eV_per_atom_in_ranges_from_the_fermi_level": {"−1.5 to 0 eV": 1.16, "−0.3 to 0 eV": 1.24, "0 to 0.3 eV": 1.11, "0 to 1.5 eV": 1.09}, "shares_at_the_fermi_level_percent": {"Ru 4d": 35, "Ni 3d": 34, "Ir 5d": 26, "the rest": 5}, "states_at_the_fermi_level_per_eV_per_atom_of_its_element": {"Ni 3d": 1.24, "Ru 4d": 1.27, "Ir 5d": 0.97}}, "structure": {"cell": {"a": 4.287, "b": 4.529, "c": 7.9}, "sites": [["Ni", "4b", 0.25, 0.1708, 0], ["Ru", "4b", 0.25, 0.1748, 0.3386], ["Ir", "4b", 0.25, 0.1763, 0.6636]], "relaxed_in": "r²SCAN", "starting_structure": "a calculated one from the Alexandria database"}, "ground_state": {"method": "r²SCAN", "program": "our DFT code", "energy_above_hull_meV_per_atom": 66, "magnetic_order": "none"}, "notes_on_the_results": {"notes": ["Within 1.5 eV of the Fermi level the density of states, per eV and atom and averaged over about 0.1 eV, is highest (1.46) at +0.60 eV. Within 1.5 eV of the Fermi level it is lowest (0.37) at the upper end of that range."]}, "run_times": {"this_property": ["Our DFT code, r²SCAN single point with density of states (6 atoms, 648 k-points, 4,335-point k-mesh for the density of states): 35 s on 16 vCPUs (Intel Xeon)."]}}